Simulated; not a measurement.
{"formula": "Fe5CoSi2", "space_group": "P-4m2", "property": "orbital make-up of the electronic states", "method": {"name": "r²SCAN, with Löwdin's projections of the states", "program": "our DFT code", "known_error": "In our tests on 61 crystals, our DFT code and VASP agreed within 0.05 eV on a centre and 1 point on a share nine times in ten, but another choice of orbitals often changes a share by 10 to 60% of itself, and typically moves a centre by 0.1 eV, or by 0.3 for an early metal's d and 0.7 for a metal's p."}, "notes": ["Our DFT code projects the states on free atoms' orbitals, made orthogonal by Löwdin's method, and our own script averages over energy, so counts and shares are approximate.", "A shell's centre is the mean energy of the middle 80% of its filled states, over all its element's atoms, and its marks are the means around their 10% and 90% points. Its count includes its share of the bonds, so a formally empty shell has one too.", "Energies are from the Fermi level, and states are counted down to −12 eV, or −17 for Si 3p. A shell may have gaps between its marks, so its centre is a mean and needn't be a level. Weight in a distant band can pull a mark far out, and the centre too.", "Densities of states are of both spins, and are converged to about 5%, except beside narrow peaks and in dips. Those at the Fermi level are averaged over about 0.1 eV, so beside a steep edge they take in its tail.", "The rest of the states lies in shells that aren't named, such as most elements' outer s, or in no orbital, as between the atoms. Most metals' empty p shells aren't projected on, so their neighbours' counts and shares take in part of that weight.", "The remaining notes are on the crystal's structure and ground state.", "r²SCAN puts the magnetic metals Cr, Fe and Co too low in energy beside many of their compounds, so one that has been made can seem unstable, most of all where that element is among its competing phases.", "r²SCAN can give a metal moments that are too large, or that the real one lacks, and can choose the wrong order."], "structure": {"cell": {"a": 3.98, "c": 5.56}, "sites": [["Fe", "1a", 0, 0, 0], ["Fe", "1b", 0.5, 0.5, 0], ["Fe", "1c", 0.5, 0.5, 0.5], ["Fe", "2g", 0, 0.5, 0.2495], ["Co", "1d", 0, 0, 0.5], ["Si", "2g", 0, 0.5, 0.7427]], "relaxed_in": "r²SCAN", "starting_structure": "a guess, made by putting other elements into another crystal's structure, and relaxing or resizing it with learned potentials"}, "values": {"filled_shells": {"Fe 3d": {"electrons_per_atom": 6.9, "centre_eV": -2.59, "lower_mark_eV": -5.0, "upper_mark_eV": -0.8}, "Co 3d": {"electrons_per_atom": 8.0, "centre_eV": -2.32, "lower_mark_eV": -4.6, "upper_mark_eV": -0.7}, "Si 3p": {"electrons_per_atom": 3.2, "centre_eV": -4.79, "lower_mark_eV": -6.9, "upper_mark_eV": -1.9}}, "states_at_the_fermi_level_per_eV_per_atom": 0.57, "mean_states_per_eV_per_atom_in_ranges_from_the_fermi_level": {"−1.5 to 0 eV": 0.99, "−0.3 to 0 eV": 0.58, "0 to 0.3 eV": 0.56, "0 to 1.5 eV": 0.49}, "shares_at_the_fermi_level_percent": {"Fe 3d": 70, "Co 3d": 11, "Si 3p": 9, "the rest": 10}, "states_at_the_fermi_level_per_eV_per_atom_of_its_element": {"Fe 3d": 0.64, "Co 3d": 0.52, "Si 3p": 0.21}}, "ground_state": {"method": "r²SCAN", "program": "our DFT code", "energy_above_hull_meV_per_atom": 11, "magnetic_order": "ferromagnetic"}, "notes_on_the_results": {"notes": ["Within 1.5 eV of the Fermi level the density of states, per eV and atom and averaged over about 0.1 eV, is highest (1.74) at −1.45 eV. It stays above half of that from −2.88 to −1.12 eV. Within 1.5 eV of the Fermi level it is lowest (0.19) at +0.85 eV."]}, "run_times": {"this_property": ["Our DFT code, r²SCAN single point with density of states (8 atoms, 567 k-points, 3,468-point k-mesh for the density of states, spin-polarised): 44 s on 16 vCPUs (AMD EPYC)."]}}